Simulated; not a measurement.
{"material": "amorphous La₇₆Zr₂₄ oxide", "family": "amorphous high-κ oxides", "design": {"base": "La", "second": "Zr", "second_percent": 24, "third": null, "third_percent": 0, "fourth": null, "fourth_percent": 0, "nitrogen": 0}, "nominal_atomic_percent": {"La": 29.01, "O": 61.83, "Zr": 9.16}, "method": "One cell of this glass, which learned potentials quenched from the melt and DFT then relaxed. One cell's values scatter about the glass's. Springs kept the hot anions from pairing. So fast a quench leaves more disorder than a real glass has, and the composition may really crystallise or unmix. VASP then calculated the cells in r²SCAN+rVV10 at one k-point, without spin. A cell counts as relaxed if no force is over 0.15 eV/Å. A learned potential proposes how the ions follow a strain or a field, and directions in which it slides are pinned. That can leave one cell's modulus a fifth too high. The moduli are Voigt's averages, an upper bound. Neighbours are counted within 1.32 times the cation's usual distance to its three nearest anions, and their means are over the cations. The mean bond length averages each kind of bond's median. The formation energy is from the elements' crystals and molecules, whose runs had their own cutoff and k-meshes, with no correction. The electrons' responses are plain r²SCAN's. The spectrum is of independent electrons on a finer mesh, with the empty bands raised by HSE06's shift. Tauc's line is fitted where α is 30,000 to 200,000 per cm, and no gap is given where it ends well below the cells' lowest transitions. The index is at 633 nm, from ε∞ in a finite field, with that spectrum's dispersion.", "check_against_measurements": {"summary": "Against measurements on dense films and bulk glasses of oxides and oxynitrides, this method's mean error, and its root-mean-square error in a change, were: density 1% low and 5% (45 cases); Young's modulus 18% low and 21% (29 cases); index 1% high and 3% (34 cases); dielectric constant κ 3% low and 37% (76 cases); Tauc gap 13% low and 23% (31 cases, and 1 with no value). Over amorphous materials of all sorts, they were 1% high and 2% for 50 bond lengths, and 1% high and 13% for 53 coordination numbers. No formation energy or thermal conductivity was compared.", "properties": {"density": {"bar": "met", "least_change_taken_as_resolved": "12%"}, "Young's modulus": {"bar": "missed, with an error in a change of 21% (23% among films), against a bar of 11% and 64% for predicting no change", "least_change_taken_as_resolved": "26%"}, "refractive index": {"bar": "missed, with an error in a change of 4.1% among films, against a bar of 3.5% and 19% for predicting no change", "least_change_taken_as_resolved": "7%"}, "dielectric constant κ": {"bar": "missed, with an error in a change of 37% (45% among films), against a bar of 15% and 90% for predicting no change", "least_change_taken_as_resolved": "57%"}, "Tauc gap": {"bar": "missed, with an error in a change of 23%, against a bar of 9% and 39% for predicting no change", "least_change_taken_as_resolved": "26%"}, "mean bond length": {"bar": "missed, with an error in a change of 2.7% among films, against a bar of 2% and 22% for predicting no change", "least_change_taken_as_resolved": "4%"}, "mean coordination number": {"bar": "missed, with an error in a change of 13% (15% among films), against a bar of 10% and 69% for predicting no change", "least_change_taken_as_resolved": "17%"}}}, "known_limit": "In the comparison with measurements, five of nine films with much La or Zr had a calculated κ of 1.6 to 1.8 times the measured one, though two of LaLuO₃ had a third too little. So a rise in κ that comes from adding either may not be real.", "atoms_in_the_cell": {"La": 28, "O": 60, "Zr": 9}, "density_g_per_cm3": 6.263, "youngs_modulus_gpa": 106.079, "mean_coordination": 6.676, "mean_bond_length_angstrom": 2.402, "formation_energy_ev_per_atom": -3.719, "static_dielectric_constant": 28.268, "refractive_index": 2.124, "tauc_gap_ev": 5.067, "bulk_modulus_gpa": 96.201, "shear_modulus_gpa": 40.297, "electronic_dielectric_constant": 4.366, "hse06_gap_between_levels_at_gamma_ev": 4.9, "failures": [], "structure_from_the_learned_potential": {"cubic_cell_side_angstrom": 11.461, "positions_angstrom": {"La": [[10.753, 6.579, 8.186], [0.946, 4.344, 5.627], [3.288, 6.183, 8.09], [1.082, 0.234, 5.081], [7.512, 9.327, 2.107], [10.878, 3.295, 2.065], [0.481, 9.959, 8.729], [6.06, 0.649, 4.589], [9.425, 0.318, 10.855], [6.931, 2.846, 1.799], [0.94, 4.026, 10.448], [8.807, 10.224, 6.433], [3.048, 8.558, 10.868], [2.573, 0.904, 10.299], [5.649, 11.406, 11.268], [10.941, 8.705, 3.086], [8.777, 3.278, 5.498], [8.587, 4.104, 10.253], [7.515, 8.292, 9.799], [1.99, 6.316, 2.605], [5.346, 6.359, 1.346], [5.605, 8.023, 5.441], [3.311, 2.496, 7.303], [3.0, 2.561, 2.611], [3.838, 9.722, 2.888], [0.933, 11.207, 1.456], [5.11, 4.633, 4.653], [4.692, 10.136, 7.855]], "O": [[4.61, 2.236, 0.354], [10.3, 6.947, 1.552], [11.242, 1.273, 3.15], [2.356, 2.225, 5.252], [4.751, 10.241, 5.273], [3.251, 10.717, 0.511], [3.255, 4.56, 6.387], [6.13, 3.129, 6.293], [8.992, 4.307, 1.093], [7.192, 0.541, 6.777], [2.741, 10.279, 9.224], [5.789, 8.195, 3.113], [7.527, 7.21, 0.807], [3.023, 3.234, 9.584], [0.188, 6.909, 4.51], [6.808, 5.063, 2.843], [7.403, 1.556, 10.065], [1.228, 4.126, 3.25], [9.06, 1.545, 1.369], [1.151, 9.75, 6.538], [2.532, 0.323, 3.097], [10.535, 5.509, 10.232], [1.146, 5.757, 0.505], [10.451, 2.536, 9.959], [1.354, 2.228, 0.721], [10.795, 2.179, 6.047], [3.525, 7.806, 1.508], [7.657, 10.212, 11.231], [1.225, 7.537, 9.622], [4.126, 5.796, 10.572], [8.068, 1.88, 3.82], [10.252, 5.078, 6.431], [5.765, 3.783, 8.798], [0.752, 3.734, 8.05], [10.063, 0.056, 8.23], [3.886, 4.935, 2.604], [5.366, 6.154, 6.976], [10.05, 8.374, 9.883], [8.731, 7.585, 3.61], [9.673, 7.953, 6.535], [6.872, 9.065, 7.482], [9.656, 4.837, 3.707], [1.325, 6.558, 6.89], [10.429, 10.646, 4.617], [9.857, 10.446, 1.794], [7.859, 10.628, 4.173], [1.375, 0.999, 8.034], [0.396, 11.358, 10.672], [7.666, 5.558, 5.674], [3.431, 7.233, 4.535], [6.447, 4.38, 0.085], [4.863, 0.984, 8.669], [0.819, 8.751, 0.897], [3.553, 8.224, 7.045], [7.947, 6.036, 8.873], [1.615, 9.278, 3.858], [5.232, 2.584, 3.496], [5.857, 11.105, 2.105], [5.285, 9.222, 10.065], [8.305, 3.302, 7.887]], "Zr": [[1.909, 8.088, 5.643], [9.568, 6.483, 5.145], [8.583, 5.968, 2.161], [4.771, 3.872, 10.533], [6.723, 1.892, 8.162], [6.9, 5.053, 7.5], [11.303, 7.284, 11.287], [11.077, 1.948, 8.037], [9.394, 0.388, 3.218]]}}, "structure_relaxed_by_dft": {"cubic_cell_side_angstrom": 11.456, "positions_angstrom": {"La": [[10.75, 6.568, 8.192], [0.951, 4.358, 5.625], [3.282, 6.175, 8.092], [1.089, 0.258, 5.077], [7.505, 9.328, 2.103], [10.908, 3.321, 2.047], [0.492, 9.942, 8.726], [6.064, 0.67, 4.627], [9.415, 0.319, 10.821], [6.937, 2.829, 1.786], [0.957, 4.05, 10.428], [8.825, 10.222, 6.431], [3.052, 8.54, 10.868], [2.566, 0.917, 10.28], [5.638, 11.4, 11.266], [10.929, 8.706, 3.107], [8.807, 3.289, 5.492], [8.585, 4.086, 10.251], [7.523, 8.308, 9.773], [1.986, 6.336, 2.597], [5.349, 6.344, 1.349], [5.615, 8.016, 5.436], [3.372, 2.522, 7.264], [3.002, 2.556, 2.599], [3.842, 9.721, 2.902], [0.943, 11.171, 1.444], [5.111, 4.588, 4.649], [4.688, 10.114, 7.854]], "O": [[4.605, 2.23, 0.331], [10.327, 6.922, 1.589], [11.229, 1.291, 3.127], [2.398, 2.233, 5.228], [4.749, 10.24, 5.28], [3.246, 10.716, 0.512], [3.249, 4.592, 6.37], [5.918, 2.942, 6.294], [8.998, 4.3, 1.092], [7.229, 0.522, 6.799], [2.744, 10.27, 9.229], [5.803, 8.174, 3.115], [7.536, 7.203, 0.827], [3.026, 3.243, 9.555], [0.188, 6.923, 4.546], [6.816, 5.05, 2.851], [7.392, 1.584, 10.057], [1.234, 4.146, 3.251], [9.015, 1.52, 1.353], [1.115, 9.747, 6.525], [2.524, 0.323, 3.094], [10.51, 5.508, 10.247], [1.133, 5.744, 0.514], [10.456, 2.536, 9.937], [1.369, 2.252, 0.706], [10.809, 2.185, 6.036], [3.541, 7.81, 1.515], [7.654, 10.223, 11.211], [1.225, 7.494, 9.639], [4.098, 5.791, 10.57], [8.077, 1.892, 3.827], [10.24, 5.078, 6.442], [5.736, 3.8, 8.777], [0.754, 3.74, 8.039], [10.075, 0.051, 8.222], [3.887, 4.936, 2.602], [5.361, 6.172, 6.973], [10.048, 8.375, 9.892], [8.726, 7.576, 3.623], [9.646, 7.938, 6.557], [6.881, 9.063, 7.476], [9.665, 4.835, 3.723], [1.313, 6.567, 6.907], [10.43, 10.662, 4.604], [9.857, 10.432, 1.797], [7.862, 10.629, 4.161], [1.397, 0.996, 8.001], [0.4, 11.353, 10.663], [7.648, 5.51, 5.683], [3.426, 7.263, 4.534], [6.443, 4.385, 0.073], [4.862, 0.959, 8.673], [0.828, 8.729, 0.899], [3.527, 8.232, 7.062], [7.934, 6.051, 8.898], [1.607, 9.275, 3.843], [5.239, 2.565, 3.457], [5.856, 11.095, 2.094], [5.286, 9.185, 10.064], [8.219, 3.336, 7.836]], "Zr": [[1.895, 8.089, 5.645], [9.56, 6.484, 5.154], [8.584, 5.961, 2.166], [4.761, 3.877, 10.529], [6.693, 1.879, 8.144], [6.897, 5.085, 7.536], [11.272, 7.283, 11.292], [11.102, 1.944, 8.025], [9.392, 0.399, 3.197]]}}, "run_times": ["melt and quench on the learned potential PET-MAD-S 1.6 (with VASP's single points, to correct its pressure), 6 runs (97 to 102 atoms): 4,184 to 13,406 s each on 4 vCPUs (AMD EPYC, Intel Xeon).", "r²SCAN+rVV10 relaxation in VASP, 6 runs (97 to 102 atoms): 330 to 1,332 s each on 16 vCPUs (AMD EPYC, Intel Xeon).", "r²SCAN response to a field in VASP, 4 runs (97 to 102 atoms): 2,437 to 3,925 s each on 16 vCPUs (AMD EPYC, Intel Xeon).", "r²SCAN+rVV10 force constants in VASP, 4 runs (97 to 102 atoms): 724 to 4,516 s each on 16 vCPUs (AMD EPYC).", "r²SCAN+rVV10 elastic constants in VASP, 6 runs (97 to 102 atoms): 1,699 to 5,155 s each on 16 vCPUs (AMD EPYC).", "HSE06 levels in VASP, 4 runs (97 to 102 atoms): 202 to 811 s each on 16 vCPUs (AMD EPYC).", "r²SCAN optical spectrum in VASP, 4 runs (97 to 102 atoms): 666 to 2,130 s each on 16 vCPUs (AMD EPYC, Intel Xeon)."]}